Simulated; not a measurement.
{"formula": "GdInTeO6", "space_group": "P312", "property": "relaxed structure and formation energy", "method": {"name": "r²SCAN", "program": "dft", "known_error": "On oxides and halides in our tests, it missed measured formation enthalpies by 0.07 eV per atom and volumes by 1% on average. Its competing phases and elements may have used any of our builds. Put on one zero, their energies agreed within 0.13 meV per atom in nine of ten, but about one magnetic run in fifty ended in another state."}, "notes": ["A learned potential took the relaxation's first steps, and DFT finished it. No distortion of lower symmetry was looked for, except any that an order of spins or orbitals brings, so the crystal may be unstable against one.", "The values with spin–orbit coupling rest on a further run, with no atom moved and the spins started along c. All the others leave it out.", "The hull is built from a list of measured and predicted phases of these elements, in the same method. Most of those were relaxed by a learned potential and then loosely by DFT, which in a few left the potential's cell as it was.", "Our list of phases has no other structure of this formula, so none was compared.", "The gap in r²SCAN is typically 20 to 30% too narrow, by our tests.", "r²SCAN can choose the wrong magnetic order, or give one to a crystal that really has none."], "caution": "Some of these results are doubtful; see the notes after them.", "values": {"formation_energy_eV_per_atom": -2.113, "energy_above_hull_meV_per_atom": 37, "cohesive_energy_eV_per_atom": 4.97, "band_gap_eV": 3.4, "gap_is_direct": false, "least_direct_gap_eV": 3.61, "density_g_per_cm3": 6.77, "volume_Å3_per_atom": 13.5, "magnetic_order": "ferromagnetic", "kind_of_order_is_decided_in_this_method": false, "net_moment_μB_per_formula_unit": 7.0, "formation_energy_with_spin_orbit_eV_per_atom": -2.104, "band_gap_with_spin_orbit_eV": 3.4, "dimensions_of_bonding": 3, "is_polar": false, "nearest_neighbours_Å": {"Te–O": 1.93, "In–O": 2.16, "Gd–O": 2.34}, "neighbours": {"Gd": "6 O at 2.34 Å [GdO₆ octahedron, angles 85 to 95°]", "In": "6 O at 2.16 Å [InO₆ octahedron, angles 76 to 97°]", "Te": "6 O at 1.93 Å [TeO₆ octahedron]", "O": "1 Te at 1.93 Å, 1 In at 2.16 Å and 1 Gd at 2.34 Å"}, "shortest_distances_of_other_pairs_Å": {"Gd–In": 3.94}, "lowest_mixture_of_other_formulas": [{"formula": "Gd2TeO6", "space_group": "P2_12_12_1", "share_of_atoms": 0.5, "formation_energy_eV_per_atom": -2.719, "structure_is_from": "the Materials Project"}, {"formula": "In2TeO6", "space_group": "P321", "share_of_atoms": 0.5, "formation_energy_eV_per_atom": -1.581, "structure_is_from": "the Materials Project"}], "energy_above_that_mixture_meV_per_atom": 37}, "structure": {"cell": {"a": 5.357, "c": 4.89}, "sites": [["Gd", "1a", 0, 0, 0], ["In", "1d", "1/3", "2/3", 0.5], ["Te", "1f", "2/3", "1/3", 0.5], ["O", "6l", 0.3721, 0.0317, 0.723]], "relaxed_in": "r²SCAN", "before_relaxation": {"source": "a calculated one from the Alexandria database", "space_group": "P312", "cell": {"a": 5.416, "c": 4.933}, "sites": [["Gd", "1a", 0, 0, 0], ["In", "1d", "1/3", "2/3", 0.5], ["Te", "1f", "2/3", "1/3", 0.5], ["O", "6l", 0.3708, 0.0314, 0.7243]]}}, "notes_on_the_results": {"notes": ["The lowest orders that were compared lie within 1 meV per magnetic atom of each other, so in this method the crystal would order only below about 10 K, if at all, unless other pairs of spins couple more strongly.", "Through its 6 O, Gd shares corners with 6 In and 6 Te. Through its 6 O, In shares edges with 3 Te, and corners with 6 Gd. Through its 6 O, Te shares edges with 3 In, and corners with 6 Gd.", "The formation energy is relative to ferromagnetic hcp Gd, tetragonal In, trigonal Te and O₂ molecules.", "The magnetic order is undecided, since the lowest states are too close to rank with confidence.", "The gap depends on the order: in r²SCAN and on the same k-points, another state, with opposed spins and no net moment, has a gap that is 0.06 eV wider.", "The band gap is indirect, from a point near k = (0.66, −0.31, 0.11) to Γ. Both edges of the gap belong to the majority spin. The least direct gap within one spin lies at Γ. Here k is in the reciprocal axes of the conventional cell."]}, "run_times": {"relaxation_and_ground_state": ["The learned potential PET-OMat, first guess at the structure, which DFT may not use (9 atoms): 9 s on 4 vCPUs (AMD EPYC).", "r²SCAN single point, 9 runs (spin-polarised): from 11 s (9 atoms, 96 k-points, light settings) to 35 s (9 atoms, 392 k-points) on 4 vCPUs (Intel Xeon), summing to 3.0 min.", "r²SCAN single point, 2 runs (spin-polarised): 24 s (36 atoms, 48 k-points, light settings) and 26 s (18 atoms, 192 k-points) on 16 vCPUs (Intel Xeon).", "r²SCAN relaxation (9 atoms, 96 k-points, spin-polarised, 5 steps): 27 s on 4 vCPUs (Intel Xeon).", "r²SCAN single point with band energies (9 atoms, 384 k-points, bands at 83 k-points, spin-polarised): 21 s on 16 vCPUs (Intel Xeon).", "r²SCAN single point with band energies, 3 runs (9 atoms, spin-polarised): from 17 s (4×4×4 k-mesh, bands at 15 k-points) to 41 s (384 k-points, bands at 12 k-points) on 4 vCPUs (Intel Xeon), summing to 96 s.", "r²SCAN+SOC single point with band energies (9 atoms, 4×4×4 k-mesh, bands at 15 k-points): 34 s on 4 vCPUs (Intel Xeon).", "Together these used 42 vCPU-minutes."]}}